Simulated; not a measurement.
{"formula": "C6H5N3O", "space_group": "P2_1/c", "property": "orbital make-up of the electronic states", "method": {"name": "r²SCAN+rVV10, with Löwdin's projections of the states", "program": "our DFT code", "known_error": "In our tests on 61 crystals, our DFT code and VASP agreed within 0.05 eV on a centre and 1 point on a share nine times in ten, but another choice of orbitals often changes a share by 10 to 60% of itself, and typically moves a centre by 0.1 eV, or by 0.3 for an early metal's d and 0.7 for a metal's p."}, "notes": ["Our DFT code projects the states on free atoms' orbitals, made orthogonal by Löwdin's method, and our own script averages over energy, so counts and shares are approximate.", "A shell's centre is the mean energy of the middle 80% of its filled states, over all its element's atoms, and its marks are the means around their 10% and 90% points. Its count includes its share of the bonds, so a formally empty shell has one too.", "Energies are from the valence-band top, and states are counted down to −12 eV. A shell may have gaps between its marks, so its centre is a mean and needn't be a level. Weight in a distant band can pull a mark far out, and the centre too.", "The shares of the highest filled and the lowest empty state are means over any states that are degenerate with them. Those within 0.3 eV can differ, since a flatter band nearby can outweigh that state.", "The rest of the states lies in shells that aren't named, such as most elements' outer s, or in no orbital, as between the atoms.", "The remaining notes are on the crystal's structure and ground state.", "In a crystal of molecules, the gap in r²SCAN+rVV10 was typically 35 to 45% narrower than by G₀W₀ in our tests."], "caution": "Some of these results are doubtful; see the notes after them.", "structure": {"cell": {"a": 4.761, "b": 19.764, "c": 6.814, "beta": 117.01}, "sites": [["C", "4e", 0.0141, 0.1168, 0.0663], ["C", "4e", 0.1103, 0.6912, 0.2318], ["C", "4e", 0.1157, 0.1429, 0.2802], ["C", "4e", 0.1934, 0.0678, 0.0212], ["C", "4e", 0.3393, 0.692, 0.449], ["C", "4e", 0.4531, 0.5765, 0.0883], ["H", "4e", 0.11, 0.7203, 0.0978], ["H", "4e", 0.2337, 0.5578, 0.9568], ["H", "4e", 0.3975, 0.639, 0.7376], ["H", "4e", 0.3902, 0.5149, 0.3095], ["H", "4e", 0.4478, 0.2219, 0.9734], ["O", "4e", 0.135, 0.0414, 0.8405], ["N", "4e", 0.2643, 0.6474, 0.5703], ["N", "4e", 0.3864, 0.1219, 0.4571], ["N", "4e", 0.4616, 0.05, 0.2094]], "relaxed_in": "r²SCAN+rVV10", "starting_structure": "a measured one from the Crystallography Open Database"}, "values": {"filled_shells": {"C 2p": {"electrons_per_atom": 2.5, "centre_eV": -5.37, "lower_mark_eV": -9.9, "upper_mark_eV": -0.7}, "H 1s": {"electrons_per_atom": 0.6, "centre_eV": -7.16, "lower_mark_eV": -10.6, "upper_mark_eV": -4.4}, "O 2p": {"electrons_per_atom": 4.7, "centre_eV": -3.53, "lower_mark_eV": -7.2, "upper_mark_eV": -0.9}, "N 2p": {"electrons_per_atom": 3.6, "centre_eV": -5.48, "lower_mark_eV": -10.5, "upper_mark_eV": -1.3}}, "shares_within_0.3_eV_of_the_valence_band_top_percent": {"C 2p": 58, "N 2p": 22, "O 2p": 19, "the rest": 1}, "shares_within_0.3_eV_of_the_conduction_band_bottom_percent": {"C 2p": 60, "N 2p": 23, "O 2p": 10, "the rest": 6}, "shares_of_the_highest_filled_state_percent": {"C 2p": 59, "N 2p": 23, "O 2p": 17, "the rest": 1}, "shares_of_the_lowest_empty_state_percent": {"C 2p": 58, "N 2p": 20, "O 2p": 14, "the rest": 8}}, "ground_state": {"method": "r²SCAN+rVV10", "program": "our DFT code", "energy_above_hull_meV_per_atom": 166, "magnetic_order": "none"}, "notes_on_the_results": {"notes": ["What a shell has below the lowest energy that is counted, as in the 2s bands of N, O and F, is left out, so its count can be short. That limit may run through a band here, so the marks and centres of H 1s and N 2p may depend on it."]}, "run_times": {"this_property": ["Our DFT code, r²SCAN+rVV10 single point with density of states (60 atoms, 72 k-points, 324-point k-mesh for the density of states): 76 s on 16 vCPUs (AMD EPYC)."]}}